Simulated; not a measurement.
{"material": "amorphous SiO₂/largely crystalline HfO₂ with an oxide layer of 75% Na and 25% Ti", "family": "dipole layers between amorphous silica and largely crystalline hafnia", "design": {"dopant": "Ti", "codopant": "Na", "share": 75}, "added_cations_1e14_per_cm2": {"Na": 5.44, "Ti": 1.81}, "method": "Learned potentials made this structure. NEP89 quenched the two films, and PET-MAD relaxed them, and then, with every mass set to 25 u, melted the middle of the stack at 5000 K, held it at 3200 K for 4.5 ps, cooled it to 1400 K in 9 ps and then to 100 K, and relaxed it. r²SCAN at 500 eV (PAW, Γ point, dipole correction) then relaxed it for up to 12 steps, towards 0.12 eV/Å. Atoms tagged 0 stayed where the potentials put them, and those tagged 2 moved as one body. The undoped stacks' and crystalline oxides' values were calculated beforehand in the DFT code, with the same PAW files. A threshold shift is the vacuum step of a blank, which is the same stack with a layer of HfO₂, less this stack's.", "check_against_measurements": "This method missed its check: for six elements, differences between mean shifts were 0.32 V off, where 0.25 was allowed and predicting no change gives 0.44. That supports a large change's direction, and not its size. The other quantities are unchecked. No measured shift was compared for Na. Measured with Ti alone, in other stacks: about +0.25 V for 1 nm of its oxide (Maeng et al., Applied Physics Letters 96, 082905, 2010).", "limits": "There is no silicon channel, gate metal or fixed charge, and the layer was put at the interface by hand. The potentials have no explicit long-range electrostatics. PET-MAD's energies favour large dipoles more than r²SCAN's do, so it probably exaggerates differences between layers. The slab's free faces can set its gap. The melt's height is fixed by an assumed volume for each oxide, which the added thickness mostly repeats.", "note": "This is one small glass. Its step scatters from glass to glass by 0.6 to 1.2 V, depending on the layer, so only the mean of many is a prediction. A state's shares are as the DFT code divides it among the atoms, and another division would give other shares.", "zero_of_the_shifts": "The blank only adds HfO₂ to HfO₂, which should shift nothing, yet its vacuum step lies 0.26 ± 0.05 V from that of the stack with no layer, for an unknown cause. So the zero of these shifts is unsure by about that much, and those from the blank were mostly more negative than the measured ones.", "threshold_shift_of_all_cells_V": {"mean": -1.309, "standard_error": 0.075, "cells": 128, "mean_from_the_stack_with_no_layer": -1.045}, "r2SCAN": {"vacuum_step_hafnia_less_silica_eV": 0.858, "slab_gap_eV": 2.122, "highest_filled_state_shares": {"O": 0.95, "Si": 0.0, "Hf": 0.05, "Na": 0.0, "Ti": 0.0}, "lowest_empty_state_shares": {"O": 0.19, "Si": 0.01, "Hf": 0.01, "Na": 0.01, "Ti": 0.79}, "threshold_shift_V": -2.518, "largest_force_left_eV_per_angstrom": 0.657, "dopants": {"Na": {"effective_coordination_number": 4.43, "oxygen_bond_angstrom": 2.326, "share_of_its_oxygens_on_Si": 0.58, "share_of_its_oxygens_on_Hf": 0.5}, "Ti": {"effective_coordination_number": 3.59, "oxygen_bond_angstrom": 1.805, "share_of_its_oxygens_on_Si": 0.62, "share_of_its_oxygens_on_Hf": 0.38}}, "Si_O_Si_bridges": 43, "oxygens_on_one_Si": 10, "O_O_bonds": 0}, "structure_from_the_learned_potentials": {"cell_angstrom": [10.5, 10.5, 28.0], "elements": "O O O O O O Si O O O O Si O Si O O O O O O Si Si O O O Si O O Si Si O O Si O O O Si Si O O O Si O Si O Si O O O O O Si Si Si O O Si Si O Si O Si O Si O O O Si O O O Si O Hf Hf O O Hf O Hf Hf O O Hf O O Hf O O O O O Hf Hf Hf O O O O O O Hf O Hf O O O Hf O Hf O Hf Hf Hf O O Hf O O O O O O Hf O O O O O O O O Hf O O O Hf Hf O O Hf Hf O O O O Na O O Ti Ti Na Na Na Na O O O Na", "tags": "011100101001001010101011100101000010110010110100011001110010010011011101122211221122222221111111222122221222111221111121211112221121122121222111111111111111111", "positions_angstrom": [[5.513, 0.102, 5.426], [9.557, 0.534, 9.505], [1.861, 5.828, 13.05], [6.106, 6.576, 10.263], [1.048, 9.253, 6.189], [4.401, 6.578, 8.314], [4.352, 3.337, 9.522], [0.268, 1.223, 5.384], [2.831, 0.565, 14.285], [9.171, 1.807, 7.371], [7.974, 6.078, 5.256], [4.206, 10.386, 13.811], [6.774, 4.021, 6.235], [9.333, 6.546, 7.998], [8.184, 1.488, 11.443], [2.059, 8.61, 8.503], [9.625, 3.629, 12.312], [5.366, 3.629, 8.316], [9.216, 6.753, 9.631], [2.837, 3.448, 8.876], [5.213, 7.575, 9.28], [8.251, 4.642, 6.035], [4.692, 4.395, 10.706], [8.779, 9.187, 10.895], [7.925, 7.168, 12.185], [6.03, 10.327, 8.44], [4.247, 4.987, 6.272], [6.764, 0.109, 9.881], [10.263, 1.562, 8.523], [2.618, 8.743, 10.0], [8.074, 7.434, 7.443], [4.642, 2.486, 6.017], [9.298, 1.867, 5.75], [9.106, 3.44, 5.313], [7.278, 4.149, 11.176], [2.879, 0.58, 5.924], [8.32, 0.21, 10.454], [1.337, 6.274, 11.655], [4.71, 0.629, 7.899], [7.489, 8.835, 5.329], [5.617, 0.661, 14.032], [4.408, 0.924, 6.309], [1.93, 7.576, 10.882], [3.16, 1.035, 11.022], [7.22, 0.104, 7.386], [5.998, 5.225, 11.288], [5.75, 8.758, 8.202], [9.016, 5.047, 7.424], [2.831, 7.26, 6.368], [2.092, 2.327, 11.186], [2.332, 10.317, 10.334], [1.318, 0.357, 6.305], [1.547, 7.996, 7.095], [1.637, 3.44, 10.024], [5.719, 4.128, 15.105], [1.277, 4.939, 10.6], [7.268, 7.373, 6.01], [4.265, 6.544, 6.692], [7.206, 1.972, 16.406], [5.257, 3.793, 6.704], [1.049, 0.831, 7.842], [6.239, 5.496, 14.447], [5.643, 7.14, 6.05], [7.098, 10.354, 5.774], [4.384, 1.842, 10.23], [4.208, 8.461, 10.195], [0.276, 7.023, 7.378], [8.17, 3.043, 12.196], [10.278, 6.93, 11.933], [0.261, 2.916, 9.299], [8.124, 0.929, 5.112], [8.996, 7.589, 11.053], [2.02, 10.228, 19.227], [0.212, 1.991, 22.457], [0.213, 7.246, 22.455], [5.465, 3.144, 22.879], [6.85, 9.37, 16.876], [5.288, 3.625, 17.378], [8.966, 8.396, 22.88], [8.963, 9.831, 21.351], [10.381, 0.811, 18.654], [5.712, 6.781, 15.245], [1.957, 8.394, 22.881], [7.212, 7.248, 22.46], [7.212, 0.742, 20.871], [3.712, 0.742, 20.868], [1.963, 4.58, 21.358], [5.463, 8.395, 22.888], [8.963, 5.954, 22.829], [5.282, 4.814, 19.234], [5.665, 2.011, 18.589], [9.037, 8.043, 14.857], [5.147, 8.382, 16.411], [2.038, 8.93, 17.634], [7.322, 0.648, 18.469], [8.893, 9.81, 19.218], [7.216, 3.468, 21.064], [3.712, 5.993, 20.873], [0.216, 5.985, 20.876], [5.472, 7.214, 18.178], [0.214, 3.459, 21.066], [3.712, 7.244, 22.46], [5.46, 0.704, 22.825], [1.961, 9.829, 21.35], [4.356, 8.928, 14.455], [0.212, 8.709, 21.057], [1.965, 5.952, 22.83], [5.464, 4.584, 21.354], [3.302, 7.541, 16.845], [4.043, 0.768, 18.851], [4.598, 2.166, 15.945], [5.462, 9.832, 21.356], [8.966, 4.582, 21.357], [7.105, 5.997, 18.764], [5.589, 10.051, 19.275], [1.964, 7.403, 19.035], [2.684, 1.363, 16.074], [0.213, 8.175, 17.342], [1.96, 3.141, 22.886], [8.711, 1.884, 19.028], [3.713, 3.467, 21.069], [0.338, 5.356, 17.132], [1.998, 4.84, 19.239], [3.648, 6.221, 18.676], [3.065, 2.307, 17.962], [8.961, 0.701, 22.824], [3.713, 8.716, 21.071], [0.212, 0.735, 20.872], [8.984, 5.098, 19.299], [1.212, 0.176, 16.808], [7.211, 5.994, 20.876], [0.364, 2.556, 17.887], [8.823, 8.807, 16.851], [8.963, 3.143, 22.883], [5.461, 5.953, 22.828], [3.635, 4.85, 17.152], [7.213, 1.998, 22.453], [0.009, 6.459, 18.705], [7.212, 8.716, 21.069], [1.961, 0.699, 22.822], [3.712, 1.994, 22.454], [1.695, 3.921, 17.442], [3.839, 10.109, 17.124], [8.54, 7.257, 18.105], [7.256, 2.725, 13.447], [6.977, 4.681, 17.337], [1.255, 3.624, 13.412], [1.65, 2.97, 15.541], [9.132, 0.248, 17.008], [8.976, 6.757, 13.697], [6.205, 2.191, 14.987], [3.285, 6.672, 14.601], [10.03, 1.712, 15.659], [5.967, 1.276, 11.905], [9.365, 4.494, 10.196], [5.731, 5.567, 12.841], [3.989, 0.244, 12.156], [7.901, 5.534, 14.37], [8.881, 3.617, 17.657]]}, "structure_after_r2SCAN": {"cell_angstrom": [10.5, 10.5, 28.0], "elements": "O O O O O O Si O O O O Si O Si O O O O O O Si Si O O O Si O O Si Si O O Si O O O Si Si O O O Si O Si O Si O O O O O Si Si Si O O Si Si O Si O Si O Si O O O Si O O O Si O Hf Hf O O Hf O Hf Hf O O Hf O O Hf O O O O O Hf Hf Hf O O O O O O Hf O Hf O O O Hf O Hf O Hf Hf Hf O O Hf O O O O O O Hf O O O O O O O O Hf O O O Hf Hf O O Hf Hf O O O O Na O O Ti Ti Na Na Na Na O O O Na", "tags": "011100101001001010101011100101000010110010110100011001110010010011011101122211221122222221111111222122221222111221111121211112221121122121222111111111111111111", "positions_angstrom": [[5.513, 0.102, 5.426], [9.511, 0.634, 9.584], [1.857, 5.664, 12.889], [6.11, 6.635, 10.218], [1.048, 9.253, 6.189], [4.401, 6.578, 8.314], [4.336, 3.382, 9.531], [0.268, 1.223, 5.384], [2.199, 1.154, 13.714], [9.171, 1.807, 7.371], [7.974, 6.078, 5.256], [3.508, 10.716, 13.667], [6.774, 4.021, 6.235], [9.333, 6.546, 7.998], [7.979, 1.431, 11.558], [2.059, 8.61, 8.503], [9.286, 3.546, 12.442], [5.366, 3.629, 8.316], [9.156, 6.758, 9.63], [2.837, 3.448, 8.876], [5.194, 7.609, 9.271], [8.251, 4.642, 6.035], [4.549, 4.532, 10.635], [8.706, 9.181, 10.955], [7.984, 7.055, 12.292], [6.03, 10.327, 8.44], [4.247, 4.987, 6.272], [6.741, 0.093, 9.872], [10.263, 1.562, 8.523], [2.624, 8.798, 9.994], [8.074, 7.434, 7.443], [4.642, 2.486, 6.017], [9.298, 1.867, 5.75], [9.106, 3.44, 5.313], [7.017, 4.196, 11.31], [2.879, 0.58, 5.924], [8.273, 0.214, 10.518], [1.339, 6.308, 11.582], [4.71, 0.629, 7.899], [7.489, 8.835, 5.329], [4.922, 0.869, 14.13], [4.408, 0.924, 6.309], [2.06, 7.584, 10.871], [3.054, 1.114, 10.914], [7.22, 0.104, 7.386], [5.822, 5.355, 11.279], [5.75, 8.758, 8.202], [9.016, 5.047, 7.424], [2.831, 7.26, 6.368], [1.982, 2.384, 11.068], [2.261, 10.384, 10.196], [1.318, 0.357, 6.305], [1.547, 7.996, 7.095], [1.583, 3.516, 9.924], [4.779, 4.432, 14.659], [1.174, 5.0, 10.461], [7.268, 7.373, 6.01], [4.265, 6.544, 6.692], [5.982, 2.35, 16.433], [5.257, 3.793, 6.704], [1.049, 0.831, 7.842], [5.415, 5.876, 14.341], [5.643, 7.14, 6.05], [7.098, 10.354, 5.774], [4.356, 1.899, 10.236], [4.23, 8.579, 10.141], [0.276, 7.023, 7.378], [7.813, 3.022, 12.311], [10.368, 7.027, 11.825], [0.222, 2.971, 9.2], [8.124, 0.929, 5.112], [9.001, 7.565, 11.135], [0.612, 10.656, 18.74], [-1.196, 2.342, 22.116], [-1.196, 7.597, 22.114], [4.056, 3.495, 22.538], [5.606, 9.877, 16.724], [3.974, 3.957, 17.126], [7.558, 8.746, 22.539], [7.555, 10.182, 21.01], [8.92, 1.376, 18.438], [4.726, 7.112, 15.097], [0.549, 8.744, 22.54], [5.804, 7.598, 22.119], [5.803, 1.092, 20.53], [2.303, 1.092, 20.528], [0.554, 4.931, 21.018], [4.054, 8.746, 22.547], [7.554, 6.304, 22.488], [3.904, 5.167, 18.911], [4.233, 2.41, 18.414], [7.877, 8.394, 14.838], [3.97, 8.766, 16.245], [0.735, 9.324, 17.154], [5.836, 1.071, 18.286], [7.494, 10.224, 18.84], [5.807, 3.819, 20.723], [2.304, 6.344, 20.532], [-1.193, 6.335, 20.535], [4.181, 7.58, 17.959], [-1.194, 3.809, 20.725], [2.303, 7.595, 22.119], [4.051, 1.054, 22.484], [0.553, 10.18, 21.009], [3.343, 9.285, 14.335], [-1.196, 9.059, 20.716], [0.557, 6.302, 22.489], [4.056, 4.935, 21.013], [2.088, 7.924, 16.552], [2.599, 1.146, 18.532], [3.547, 2.559, 15.603], [4.053, 10.183, 21.015], [7.558, 4.933, 21.017], [5.826, 6.342, 18.46], [4.158, 10.424, 18.961], [0.658, 7.761, 18.673], [1.641, 1.642, 15.582], [-1.06, 8.482, 17.038], [0.552, 3.491, 22.546], [7.315, 2.334, 18.788], [2.304, 3.818, 20.728], [-0.927, 5.774, 16.526], [0.524, 5.206, 18.793], [2.316, 6.597, 18.344], [1.773, 2.651, 17.48], [7.553, 1.052, 22.483], [2.305, 9.066, 20.73], [-1.197, 1.085, 20.531], [7.671, 5.391, 18.922], [0.266, 0.222, 15.761], [5.803, 6.345, 20.535], [-0.932, 2.926, 17.44], [7.578, 9.298, 16.813], [7.554, 3.494, 22.543], [4.052, 6.304, 22.487], [2.347, 5.219, 16.776], [5.804, 2.348, 22.112], [-1.225, 6.732, 18.323], [5.803, 9.066, 20.728], [0.553, 1.05, 22.481], [2.303, 2.344, 22.114], [0.404, 4.252, 16.939], [2.64, 10.506, 16.82], [7.278, 7.624, 17.907], [6.864, 2.676, 13.553], [5.621, 5.048, 17.024], [1.013, 3.517, 13.028], [0.555, 3.238, 15.149], [8.2, 0.651, 16.664], [8.34, 6.916, 14.176], [5.296, 2.546, 14.854], [2.435, 6.374, 14.821], [9.047, 1.928, 15.074], [5.958, 0.671, 12.204], [9.248, 4.531, 10.429], [5.383, 5.992, 12.674], [3.794, 0.24, 12.038], [7.062, 5.818, 14.616], [7.548, 3.96, 17.191]]}, "run_times": ["melt and quench of 2 cells with the learned potential PET-MAD, 64 runs (159 atoms): 2,550 to 6,234 s each on 4 vCPUs (AMD EPYC, Intel Xeon).", "r²SCAN relaxation, 128 runs (159 atoms): 99 to 938 s each on 16 vCPUs (AMD EPYC, Intel Xeon).", "HSE06 single point, 4 runs (159 atoms): 542 to 815 s each on 16 vCPUs (AMD EPYC, Intel Xeon)."]}